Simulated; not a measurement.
{"formula": "ZrAgSn2", "space_group": "P4/nmm", "property": "optical response and colour of a metal", "method": {"name": "r²SCAN", "program": "dft", "known_error": "In our tests on 21 metals, its reflectance near 633 nm missed the measured one by 4 percentage points in the median, but by 19 to 28 in copper, TiN and AuAl₂, and in an earlier test by 38 in VN."}, "notes": ["The spectrum is that of independent particles, without local fields or spin–orbit coupling. The free electrons' damping isn't calculated, but taken as 0.1 eV. The transitions between bands are smeared by 0.1 eV, and their lifetimes, which would smooth peaks and dips, are left out.", "A reflectance is a flat surface's at normal incidence, and the colour is that of its mirror reflection in daylight. They and ε are means over polarisations. The film is free-standing and has that mean ε, and the sunlight is AM1.5G. The sphere is far smaller than the wavelength, and a value for a range is a mean over photon energy.", "r²SCAN puts the filled d bands of Ag too high, so any transitions from them begin too low, in a true metal by some tenths of an eV.", "The lowest plasmon is taken as the first energy at which ε₁ rises through zero with an ε₂ under 2, or under 5 if that zero is sharp. The strongest peak of energy loss can lie far higher. Over 8 eV ε₁ often grazes zero, so the plasmon can be many eV wide, and another zero could have counted. Its energy hasn't been tested against measurement."], "structure": {"origin_choice": 2, "cell": {"a": 4.176, "c": 9.896}, "sites": [["Zr", "2c", 0.25, 0.25, 0.2659], ["Ag", "2a", 0.75, 0.25, 0], ["Sn", "2b", 0.75, 0.25, 0.5], ["Sn", "2c", 0.25, 0.25, 0.8031]], "relaxed_in": "r²SCAN", "starting_structure": "a calculated one from the Open Quantum Materials Database"}, "values": {"unscreened_plasma_energy_of_free_electrons_eV": 4.06, "least_unscreened_plasma_energy_over_polarisations_eV": 3.37, "polarisation_of_plasmon_and_onset": "across c", "lowest_plasmon_eV": 14.37, "interband_onset_eV": null, "reflectance_percent": {"450 nm": 52, "550 nm": 56, "633 nm": 59, "650 nm": 59}, "permittivity_at_633_nm": {"ε1": -0.15, "ε2": 27}, "interband_ε2": {"0.5 eV": 39, "0.75 eV": 30, "1 eV": 35, "1.25 eV": 32, "1.5 eV": 29, "2 eV": 26, "3 eV": 17, "5 eV": 10}, "plasmonic_quality_−ε1/ε2_at_633_nm": 0.01, "colour_CIELAB": {"L*": 80, "a*": 1, "b*": 4, "C*": 4}, "sunlight_absorbed_by_an_opaque_piece_percent": 42, "daylight_through_a_10_nm_film_percent": 20, "width_of_hyperbolic_range_eV": 0.0, "absorption_of_a_small_sphere_in_water_um2_per_um3": {"400 to 700 nm": 13, "700 to 1350 nm": 4.4}, "mean_interband_ε2_from_800_to_2500_nm": 32}, "ground_state": {"method": "r²SCAN", "program": "dft", "energy_above_hull_meV_per_atom": 18, "magnetic_order": "none"}, "notes_on_the_results": {"notes": ["The free electrons' plasma energy is 4.06 eV (4.4 across c and 3.4 along c). The plasmon is given for light polarised across c, where the crystal conducts best. That polarisation's ε₁ first rises through zero at 0.83 eV, but with an ε₂ of 30 that is too damped to count as a plasmon. The lowest zero that is sharp, or has little loss, is the plasmon at 14.37 eV.", "For light polarised across c, the ε₂ of the transitions between bands is already over 1 at 0.3 eV, the lowest energy that is looked at, so no onset is given. A clear window, in which it stays under 1 just above the plasmon, is looked for only where the plasmon lies under 5 eV.", "At 633 nm, by axis, ε is 2.1 + 27i across c and −4.7 + 26i along c. Depending on the polarisation, it reflects 57% across c and 61% along c, a contrast of 4 points.", "The absorption of a small sphere of it in water has no strong, clear peak between 0.5 and 5 eV, but rises to 52 μm² per μm³ by 5 eV. The sphere's plasmon needs ε₁ near −3.5 and a small ε₂.", "From 2.49 eV to 2.84 eV, ε₁ is negative for one polarisation and positive for another, and that is the widest of several such stretches. But to count as hyperbolic it has to be larger in size than ε₂ in both, and no such range is 0.05 eV wide. Within that stretch it comes nearest at 2.66 eV, where ε is 0.97 + 19i across c and −0.89 + 16i along c."]}, "run_times": {"this_property": ["r²SCAN single point with independent-particle optics (8 atoms, 384 k-points, 192-point k-mesh for the optics, 120 bands, k·p interpolation between the k-points): 54 s on 4 vCPUs (AMD EPYC)."]}}